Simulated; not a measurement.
{"film": "amorphous In–Ga–Zn oxide (In:Ga:Zn = 1:1:2)", "defect": "one Cl in place of an O", "series": "Cl atoms in place of O in amorphous In–Ga–Zn oxide (In:Ga:Zn = 1:1:2), from site to site", "method": "Plane-wave PAW DFT in our DFT code, at the one k-point (¼, ¼, ¼) and at the film's own fixed lattice. r²SCAN found the structures, with the middle of a smooth cutoff at 330 eV in the searches and then at 540 eV. HSE06, DD-PBE0 and HISS are single points at those structures, at 510 eV. DD-PBE0 has 1/ε∞ = 0.28 of exact exchange, by the film's calculated ε∞, and HISS is a double range-separated hybrid. An even number of electrons was relaxed without spin, and then tested for a lower magnetic state in r²SCAN, but not in the hybrids. \"HSE06, relaxed\" is no single point, but has each structure converged again in HSE06. At each charge DFT relaxed starting structures about the site. Where a first round of those gave a form of the wanted sort, with an even number of electrons, a learned potential proposed more. The lowest form of that sort was taken, which needn't be the lowest in the cell. Where hops were searched, it then settled, step by step, into any lower minimum that it reaches with its charge kept, either over less than 0.2 eV or, if that minimum is no hop away, by a way no higher than its lowest hop. The film wasn't annealed about it. At +1 it's the ion Cl⁻ at the chosen O's site, or within 2.5 Å of it. At −1, r²SCAN searched for a form that traps two further electrons on metals, of which one lies within 4.2 Å of that site or of the ion. Where there is none, or the level (+1/−1) lies over the conduction edge, it's a shallow donor as far as this search shows, and any such trap is at most metastable. Its starts had the ion at or beside its site, so that form and level are for an ion that has had no time to diffuse away. Parting into a neutral vacancy and a distant ion is often lower, and is estimated apart, where both were calculated. That adds the vacancy's formation energy to that of the added ion that is its cell's lowest in r²SCAN, with no interaction or barrier. Charge 0 wasn't searched, since all three traps of one electron that we tested gave it to the band in a larger cell. A formation energy has the Fermi level at the same method's conduction edge, counts Cl from ½Cl₂ and O from ½O₂ at rest, and has Kumagai and Oba's correction for a charge's images. A level (q/q′) is the Fermi level at which those charges' lowest forms tie. Unless they say otherwise, levels are counted from the same method's conduction edge in the perfect cell, with its atoms at rest, so a positive one is in the band. The valence edge is that cell's highest filled level, and a level under it means that the holes would rather be in the band. Two charges' forms may lie at different places, and what is calculated from both then includes the energy of that move. The edges are from a 2×2×2 mesh through Γ. Electrons that spread over more than a quarter of the atoms are the band's, and give no value. Atoms' charges and spins, lengths and harmonic wavenumbers are r²SCAN's, the last with all but the defect's own atoms held. A free energy adds the ideal gases, those atoms' modes and an O₂'s spin states, less the chosen O's three modes for each O of the film that those atoms include or replace, and no other change in the film's vibrations or edges. To see whether the glass itself had relaxed, each of r²SCAN's forms was undone and relaxed, which can miss a gain. A form one hop away wasn't, and may include one. It's the end of a hop that was recorded, and others may end lower. In, Ga and Zn count as bonded to O, F or N within 2.65, 2.35 and 2.5 Å, and to Cl within 0.35 more. Two anions are bonded within 2.1 Å, or 2.3 with Cl. A metal's count of O leaves out an added O₂. Its bond to O is broken or made if it passes that length by 0.15 Å on both sides. Coordinates are in Å from the middle of the defect's anions, or from the O that has most of a lone hole, as are a form's distances to the chosen site and to other forms. The film's change leaves out any atom that is added or taken out, with its bonds.", "film's_making": "The film is modelled by 8 cubic, periodic and stoichiometric cells of 162 atoms, with no surface and no hydrogen of their own. A learned potential cooled each from a melt, at 30 K/ps from 1,900 to 700 K, at no pressure. Most compositions were cooled more slowly, but those like this one then tend to crystallise. r²SCAN relaxed the cells to zero pressure, though a cube keeps a shear stress of about 1 GPa, and aged them: it put a vacancy (neutral, and +2) or a proton at each O, or a hydride beside each metal atom, relaxed, undid that and relaxed again, and kept any form that was over 0.04 eV lower with no O–O or metal–metal bond. A wider search can still find lower ones. A sputtered or ALD film isn't made so, and its structure may differ.", "known_errors": "At 30 sites of ten such defects in three compositions, r²SCAN's search was repeated with up to twice the starts and other random shakes. Of their 55 forms, 51 kept their energy within 0.05 eV. The other four differed by 0.3 to 0.5 eV (20 to 35% of r²SCAN's mean gap), two each way, so a search can miss a lower form. The two that fell were among the five traps beside F or Cl, so the level (+1/−1) may well be too high, there by 0.15 eV. In cells four times as large, relaxed again in r²SCAN at the lower cutoff and with no new search, 55 formation energies moved by 0.13 eV, and 39 levels by 0.12 (root mean squares; both about 9% of that gap). Those of charged added O, of two holes and of two trapped electrons moved by up to 0.5. At the same structures, 16 r²SCAN levels differed in VASP by 0.04 eV, and 47 formation energies by 0.08 (root mean squares; 3 and 6% of that gap). At 15 sites this defect's formation energy at +1 was higher there, by 0.13 eV (9%) on average, for a reason that we haven't traced. From each method's conduction edge, 27 two-electron levels of added O, and of N, F or Cl in an O's place, lay on average 0.60 eV higher in r²SCAN than in the RPA with G₀W₀'s edge, and 0.42 higher in HSE06 (20 and 14% of G₀W₀'s gap). DD-PBE0's and HISS's differed from the RPA's by 2 and 4% of it (root mean squares).", "lab_check": "No energy or level of this defect in an amorphous film was compared with a measurement, so those and their trends with composition are unchecked. In crystals, the enthalpies of making ZnCl₂, GaCl₃ and InCl₃ from their metals' oxides and Cl₂, with O₂ given off, were compared with measured ones, at 298 K and with r²SCAN's harmonic modes. HSE06's were 0.06 eV off for each Cl (a root mean square; 25% of these small enthalpies), within our bar of 0.2 eV, r²SCAN's 28%, DD-PBE0's 24% and HISS's 9%. HSE06's changes between metals were off by 12% of the measured changes, within our bar of 50%. None has dispersion, which would lower these open crystals, so errors may cancel there. HSE06's gap of amorphous InGaZnO₄ is 21% under measured ones, and DD-PBE0's and HISS's are 8 to 9% over.", "cell": {"atoms": "In18 Ga18 Zn36 O90", "side_Å": 12.61, "film's_density_g/cm³": 5.67}, "site": "cell 3, site 109 (In2Zn2), an O that was chosen at random, apart from its cell's others", "that_O_in_the_perfect_film": {"its_metals_(and_how_many_O_each_has)": "Zn at 1.98 Å (4 O), In at 2.11 Å (5 O), Zn at 2.13 Å (4 O), In at 2.21 Å (6 O)", "Bader_charge_e": -1.29, "electron's_potential_energy_over_the_mean_at_O_eV": -0.21, "atoms_within_3.5_Å_of_it_xyz": "O 0.00 0.00 0.00; Zn 1.14 -1.61 0.16; In -0.31 1.07 1.79; Zn 1.78 1.07 -0.48; In -1.65 -0.29 -1.44; O 1.31 2.31 1.04; O -1.62 1.86 -1.55; O 1.88 -1.51 -1.69; O 2.69 -1.17 1.21; O 1.47 1.63 -2.34; O -3.18 -0.29 0.28; O -1.67 -2.42 -1.56; O -1.65 -0.09 2.93; O 0.39 -3.32 0.47; O -1.93 2.49 1.37; Ga -0.06 2.60 -2.28"}, "cell's_gap_eV": {"r²SCAN": 1.29, "HSE06": 2.4, "DD-PBE0": 3.38, "HISS": 3.33, "HSE06, relaxed": 2.46}, "calculated_static_permittivity_in_the_correction": 11.5, "charges": [{"charge": "+1", "starting_structures": "26", "it_is": "a chloride ion", "its_anions": [{"atom": "Cl", "its_metals_(and_how_many_O_each_has)": "In at 2.50 Å (4 O), In at 2.56 Å (5 O), Zn at 2.63 Å (3 O)", "Bader_charge_e": -0.65}], "from_the_chosen_site_Å": 0.33, "film's_change": {"furthest_move": "In by 1.36 Å", "move_over_0.5_Å": "1 In, 4 Zn, 2 Ga and 3 O", "bonds_broken": "2 In–O, 1 Ga–O and 5 Zn–O", "bonds_made": "2 In–O, 3 Ga–O and 3 Zn–O"}, "atoms_within_3.5_Å_xyz": "Cl 0.00 0.00 0.00; In -0.25 1.58 1.92; In -1.89 0.00 -1.73; Zn 1.18 -1.94 1.33; O 2.16 -1.12 -1.73; O 0.45 -2.99 0.00; Zn 2.18 2.02 -0.56; O 1.30 2.62 1.03; O 2.76 -0.87 1.22; O -1.72 2.13 -1.66; O -1.70 0.29 2.75; O -1.73 -2.15 -1.74; Zn -2.74 -0.95 1.67; O -3.37 0.05 0.00; O 1.43 1.98 -2.36; Zn 1.39 0.00 -3.12", "its_own_atoms'_wavenumbers_cm⁻¹": [267, 221, 134], "formation_energy_eV": {"r²SCAN": 1.45, "HSE06": 1.81, "DD-PBE0": 2.22, "HISS": 2.31, "HSE06, relaxed": 1.89}, "of_which_the_images'_correction_in_r²SCAN_eV": 0.09, "to_add_for_a_free_energy_eV": {"against": "1 bar of Cl₂ and 0.2 bar of O₂"}}, {"charge": "−1", "starting_structures": "49, of which 32 shared their charge with a band, or had no bond to hold it", "it_is": "a chloride ion, with two electrons trapped near it", "its_anions": [{"atom": "Cl", "its_metals_(and_how_many_O_each_has)": "In at 2.54 Å (4 O), Zn at 2.56 Å (3 O), In at 2.62 Å (5 O)", "Bader_charge_e": -0.66}], "trapped_electrons": {"of_the_highest_filled_level": "Ga with 3 O has 22% (and gains 0.70 e), Zn with 3 O has 19% (and gains 0.40 e)", "closest_of_those_metals": "Ga–Zn at 2.36 Å, against 3.22 in the perfect film"}, "from_the_chosen_site_Å": 0.32, "film's_change": {"furthest_move": "O by 1.25 Å", "move_over_0.5_Å": "6 O, 4 Zn and 2 Ga", "bonds_broken": "2 Ga–O and 4 Zn–O", "bonds_made": "3 Ga–O and 6 Zn–O"}, "atoms_within_3.5_Å_xyz": "Cl 0.00 0.00 0.00; In -0.50 1.49 1.99; Zn 1.05 -1.93 1.31; In -2.06 -0.18 -1.62; Zn 2.08 2.00 -0.49; O 1.13 2.60 1.14; O 2.60 -0.89 1.35; O 2.39 -1.00 -1.70; O -1.93 1.94 -1.62; O 1.26 1.91 -2.24; Ga -1.70 -2.75 0.64; O -1.88 -2.33 -1.39; Zn 1.42 0.02 -3.03; O 0.05 -3.38 0.74; Zn -2.87 -1.00 1.70; O -1.83 0.20 2.96", "its_own_atoms'_wavenumbers_cm⁻¹": [230, 206, 171], "trapped_electrons'_Kohn–Sham_level_from_the_conduction_edge_eV": {"r²SCAN": 0.0, "HSE06": -0.52, "DD-PBE0": -1.37, "HISS": -0.99, "HSE06, relaxed": -0.69}, "formation_energy_eV": {"r²SCAN": 4.51, "HSE06": 4.67, "DD-PBE0": 4.33, "HISS": 4.88, "HSE06, relaxed": 4.61}, "of_which_the_images'_correction_in_r²SCAN_eV": 0.03, "to_add_for_a_free_energy_eV": {"against": "1 bar of Cl₂ and 0.2 bar of O₂"}}], "between_the_charges'_forms_in_r²SCAN_Å": {"+1 and −1": 0.2}, "levels_from_the_conduction_edge_eV": {"(+1/−1)": {"r²SCAN": 1.53, "HSE06": 1.43, "DD-PBE0": 1.06, "HISS": 1.29, "HSE06, relaxed": 1.36}}, "stablest_of_these_charges_at_the_conduction_edge,_before_any_hop": {"r²SCAN": "+1", "HSE06": "+1", "DD-PBE0": "+1", "HISS": "+1", "HSE06, relaxed": "+1"}, "those_methods_agree_on_it": true, "formation_energy_of_this_site's_bare_vacancy,_before_any_settling_elsewhere,_by_charge_eV": {"+2": {"r²SCAN": 3.63, "HSE06": 3.9, "DD-PBE0": 4.78, "HISS": 4.97, "HSE06, relaxed": 4.0}, "0": {"r²SCAN": 3.67, "HSE06": 3.49, "DD-PBE0": 3.58, "HISS": 4.02}}, "energy_of_filling_it_from_½Cl₂,_with_electrons_at_the_conduction_edge_eV": {"from charge 0 to +1": {"r²SCAN": -2.22, "HSE06": -1.68, "DD-PBE0": -1.36, "HISS": -1.71}, "from charge +2 to +1": {"r²SCAN": -2.18, "HSE06": -2.08, "DD-PBE0": -2.56, "HISS": -2.66, "HSE06, relaxed": -2.11}}, "if_it_parts_into_that_vacancy_and_a_distant_ion": {"added_ions_compared_in_this_cell": 1, "formation_energy_of_the_lowest_at_−1_eV": {"r²SCAN": -0.65, "HSE06": -0.68, "DD-PBE0": -1.2, "HISS": -1.47, "HSE06, relaxed": -0.7}, "its_sum_with_the_neutral_vacancy's_eV": {"r²SCAN": 3.02, "HSE06": 2.82, "DD-PBE0": 2.37, "HISS": 2.54}, "that_sum_over_the_searched_form_at_−1_eV": {"r²SCAN": -1.49, "HSE06": -1.85, "DD-PBE0": -1.96, "HISS": -2.34}, "level_(+1/−1)_with_that_sum,_from_the_conduction_edge_eV": {"r²SCAN": 0.79, "HSE06": 0.5, "DD-PBE0": 0.08, "HISS": 0.12}}, "notes": ["At charge +1, this is the form into which it settled while its hops were searched, 0.11 eV under the first search's lowest in r²SCAN. ", "At charge +1, the film doesn't go back once the defect is undone, but in r²SCAN stays 0.39 eV over where it began.", "At charge −1, in r²SCAN, the highest filled level lies over the conduction edge or within 0.3 eV of it, so in a larger cell the band may take its electrons.", "In r²SCAN, HSE06, DD-PBE0, HISS and relaxed HSE06 it's a shallow donor here, unless the ion can leave its site behind, and this form at −1 is at most metastable."], "note_on_the_runs": "A run of rough relaxations has up to four, with the time of all and the steps of the longest.", "run_times": ["rough r²SCAN relaxations of a search, in our DFT code, 44 runs (162 atoms): 75 to 2,765 s each on 4 vCPUs (AMD EPYC, Intel Xeon).", "relaxations with a learned potential, and not DFT (162 atoms): 6 s on one shared H100.", "r²SCAN relaxation and single point, in our DFT code, 5 runs (162 atoms): 172 to 600 s each on 8 vCPUs (AMD EPYC, Intel Xeon).", "single points in HSE06, DD-PBE0, HISS, with the search for lower states, in our DFT code, 3 runs (162 atoms): 42 to 55 s each on one H100.", "HSE06 relaxation and single point, in our DFT code, 3 runs (162 atoms): 24 to 29 s each on one H100.", "r²SCAN force constants by finite differences, in our DFT code, 4 runs (162 atoms): 199 to 591 s each on 8 vCPUs (AMD EPYC, Intel Xeon).", "the molecule Cl₂ in each method, with its modes, in our DFT code (2 atoms): 194 s on 8 vCPUs (Intel Xeon).", "the molecule O₂ in each method, in our DFT code (2 atoms): 54 s on one H200.", "rough r²SCAN relaxations of a search, in our DFT code (162 atoms): 47 s on 8 vCPUs (AMD EPYC).", "single points in HSE06, DD-PBE0, HISS, with the search for lower states, in our DFT code (162 atoms): 48 s on one H200.", "HSE06 relaxation and single point, in our DFT code (162 atoms): 26 s on one H200.", "single points in r²SCAN, HSE06, DD-PBE0, HISS, with the search for lower states, in our DFT code (162 atoms): 102 s on one H200.", "single points in HSE06, with the search for lower states, in our DFT code (162 atoms): 33 s on one H200."]}